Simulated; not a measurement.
{"formula": "Ga3AlSe4", "space_group": "P6_3mc", "property": "dielectric response", "method": {"name": "r²SCAN perturbation theory for the field, and r²SCAN+rVV10 finite displacements for the vibrations, at 0 K", "program": "dft", "known_error": "In our tests against measurements, in r²SCAN, electronic permittivities of main-group and closed-shell compounds were typically 4% too high (65 crystals), and static ones under 20 were 4% off (85, mostly measured at room temperature)."}, "notes": ["In our tests on crystals that have gaps under 1.5 eV and no Pb or Bi, the electronic permittivity was up to 40% off.", "The indices and the reflectance, at normal incidence, hold well below the gap and above the vibrations, and the polarisability is by Clausius and Mossotti's relation. A single permittivity is a mean over directions, and the single index and the reflectance follow from the mean electronic permittivity. The principal indices are listed lowest first, and the birefringence is their spread.", "Tensors have x along a and y in the plane of a and b, and a Born tensor is that of the atom at its site's listed position, with a row for each direction of the field. An element's sites are numbered in the structure's order.", "The listed frequencies are harmonic, at Γ and transverse, with each degenerate set given once. Stability away from Γ wasn't calculated.", "The static permittivity is for a cell that keeps its shape, so it leaves out any part from a piezoelectric strain.", "The remaining notes are on the crystal's structure and ground state.", "The gap in r²SCAN+rVV10 is typically 20 to 30% too narrow, by our tests."], "caution": "Some of these results are doubtful; see the notes after them.", "values": {"static_permittivity": 8.57, "electronic_permittivity": 6.58, "ionic_permittivity": 2.0, "refractive_index": 2.56, "principal_refractive_indices": [2.333, 2.673, 2.673], "birefringence": 0.34, "reflectance_below_the_gap": 0.193, "electronic_polarisability_Å3_per_formula_unit": 30.6, "static_permittivity_tensor": [[9.95, 0, 0], [0, 9.95, 0], [0, 0, 5.83]], "electronic_permittivity_tensor": [[7.15, 0, 0], [0, 7.15, 0], [0, 0, 5.44]], "born_charges_e": [{"site": "Ga1", "mean": 1.76, "tensor": [[2.22, 0, 0], [0, 2.22, 0], [0, 0, 0.85]]}, {"site": "Ga2", "mean": 1.76, "tensor": [[2.22, 0, 0], [0, 2.22, 0], [0, 0, 0.86]]}, {"site": "Ga3", "mean": 1.66, "tensor": [[2.14, 0, 0], [0, 2.14, 0], [0, 0, 0.71]]}, {"site": "Al", "mean": 1.83, "tensor": [[2.17, 0, 0], [0, 2.17, 0], [0, 0, 1.15]]}, {"site": "Se1", "mean": -1.77, "tensor": [[-2.22, 0, 0], [0, -2.22, 0], [0, 0, -0.88]]}, {"site": "Se2", "mean": -1.71, "tensor": [[-2.07, 0, 0], [0, -2.07, 0], [0, 0, -0.98]]}, {"site": "Se3", "mean": -1.79, "tensor": [[-2.23, 0, 0], [0, -2.23, 0], [0, 0, -0.92]]}, {"site": "Se4", "mean": -1.74, "tensor": [[-2.22, 0, 0], [0, -2.22, 0], [0, 0, -0.8]]}], "infrared_active_frequencies_cm-1": [19, 37, 58, 62, 129, 135, 208, 209, 214, 243, 259, 303, 310, 416], "permittivity_that_each_adds": [0.0, 0.0, 0.0, 0.0, 0.0, 0.0, 0.0, 0.62, 0.82, 0.08, 0.03, 0.43, 0.0, 0.02], "other_optical_frequencies_cm-1": [13, 14, 24, 26, 58, 62, 132, 132, 208, 209, 214, 247, 261, 303, 310, 418], "highest_polar_longitudinal_frequency_cm-1": 418}, "structure": {"cell": {"a": 3.752, "c": 32.324}, "sites": [["Ga", "2a", 0, 0, 0], ["Ga", "2a", 0, 0, 0.0752], ["Ga", "2b", "1/3", "2/3", 0.2487], ["Al", "2b", "1/3", "2/3", 0.3257], ["Se", "2a", 0, 0, 0.2125], ["Se", "2a", 0, 0, 0.3607], ["Se", "2b", "1/3", "2/3", 0.464], ["Se", "2b", "1/3", "2/3", 0.6109]], "relaxed_in": "r²SCAN+rVV10", "starting_structure": "a calculated one, made by putting other elements into a structure from the Materials Project or the Crystallography Open Database and relaxing it with the learned potential PET-OMat"}, "ground_state": {"method": "r²SCAN+rVV10", "program": "dft", "energy_above_hull_meV_per_atom": 17, "magnetic_order": "none"}, "notes_on_the_results": {"notes": ["Of the 2.00 that the ions add to the mean permittivity, 0.82 comes from the vibration at 214 cm⁻¹ (kinetic energy 53% Ga and 47% Se), 0.62 from that at 209 cm⁻¹ (53% Ga and 47% Se) and 0.43 from that at 303 cm⁻¹ (76% Al and 24% Se). The polar vibrations' mean frequency, weighted by what each adds and taken over inverse squares, is 227 cm⁻¹. That leaves out those under 209 cm⁻¹, which together add under 0.01.", "The lowest optical vibration's kinetic energy is 54% Se and 46% Ga, and the highest one's 82% Al.", "The lowest frequency is too near zero to tell whether the crystal would distort, since for such a vibration a real one under 20 cm⁻¹ can't be told from an imaginary one."]}, "run_times": {"this_property": ["r²SCAN+rVV10 finite-difference Γ-point phonons with their ground state (16 atoms, 49 k-points): 7.2 min on 4 vCPUs (Intel Xeon Platinum 8488C).", "r²SCAN DFPT permittivity and Born charges with their ground state (16 atoms, 49 k-points, 200-point k-mesh for the density and further k-points of its own for the field's response): 48 s on 16 vCPUs (AMD EPYC).", "Together these used 41 vCPU-minutes."]}}